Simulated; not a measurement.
{"formula": "Sc2Se2S", "space_group": "C2/m", "property": "orbital make-up of the electronic states", "method": {"name": "r²SCAN, with Löwdin's projections of the states", "program": "our DFT code", "known_error": "In our tests on 61 crystals, our DFT code and VASP agreed within 0.05 eV on a centre and 1 point on a share nine times in ten, but another choice of orbitals often changes a share by 10 to 60% of itself, and typically moves a centre by 0.1 eV, or by 0.3 for an early metal's d and 0.7 for a metal's p."}, "notes": ["Our DFT code projects the states on free atoms' orbitals, made orthogonal by Löwdin's method, and our own script averages over energy, so counts and shares are approximate.", "A shell's centre is the mean energy of the middle 80% of its filled states, over all its element's atoms, and its marks are the means around their 10% and 90% points. Its count includes its share of the bonds, so a formally empty shell has one too.", "Energies are from the valence-band top, and states are counted down to −17 eV. A shell may have gaps between its marks, so its centre is a mean and needn't be a level. Weight in a distant band can pull a mark far out, and the centre too.", "The shares of the highest filled and the lowest empty state are means over any states that are degenerate with them. Those within 0.3 eV can differ, since a flatter band nearby can outweigh that state.", "The rest of the states lies in shells that aren't named, such as most elements' outer s, or in no orbital, as between the atoms. Most metals' empty p shells aren't projected on, so their neighbours' counts and shares take in part of that weight.", "The d shell of Sc is wide enough to take in part of the neighbours' states, so its weight in the filled states can be too high.", "These states are calculated without spin–orbit coupling, which would split Se 4p.", "The remaining notes are on the crystal's structure and ground state.", "The gap in r²SCAN is typically 20 to 30% too narrow, by our tests."], "structure": {"cell": {"a": 12.146, "b": 5.434, "c": 7.76, "beta": 112.04}, "sites": [["Sc", "4i", 0.0078, 0, 0.279], ["Sc", "4i", 0.3284, 0, 0.9026], ["Se", "4i", 0.1663, 0, 0.0789], ["Se", "4i", 0.4914, 0, 0.756], ["S", "4i", 0.154, 0, 0.602]], "relaxed_in": "r²SCAN", "starting_structure": "a calculated one from the Alexandria database"}, "values": {"filled_shells": {"Sc 3d": {"electrons_per_atom": 1.6, "centre_eV": null, "lower_mark_eV": null, "upper_mark_eV": -1.1}, "Se 4p": {"electrons_per_atom": 4.8, "centre_eV": -2.38, "lower_mark_eV": -4.0, "upper_mark_eV": -0.8}, "S 3p": {"electrons_per_atom": 4.8, "centre_eV": -2.07, "lower_mark_eV": -3.5, "upper_mark_eV": -0.7}}, "shares_within_0.3_eV_of_the_valence_band_top_percent": {"Se 4p": 65, "S 3p": 25, "Sc 3d": 7, "the rest": 2}, "shares_within_0.3_eV_of_the_conduction_band_bottom_percent": {"Sc 3d": 87, "Se 4p": 6, "S 3p": 2, "the rest": 5}, "shares_of_the_highest_filled_state_percent": {"Se 4p": 78, "S 3p": 20, "Sc 3d": 1, "the rest": 1}, "shares_of_the_lowest_empty_state_percent": {"Sc 3d": 85, "Se 4p": 10, "S 3p": 1, "the rest": 4}}, "ground_state": {"method": "r²SCAN", "program": "our DFT code", "energy_above_hull_meV_per_atom": 68, "magnetic_order": "none"}, "notes_on_the_results": {"notes": ["Part of Sc 3d lies far down, among the s bands, which pull its lower mark down to −8.5 eV, and can pull its centre too, which comes out at −2.60 eV, so neither is given as a value.", "The remaining notes are on the crystal's structure and ground state.", "Another structure of this formula, one from Alexandria in space group Immm, lies 33 meV per atom below the crystal."]}, "run_times": {"this_property": ["Our DFT code, r²SCAN single point with density of states (10 atoms, 100 k-points, 1,152-point k-mesh for the density of states): 22 s on 16 vCPUs (AMD EPYC)."]}}